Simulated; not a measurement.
{"formula": "Sn2Se2S", "space_group": "Cmc2_1", "property": "orbital make-up of the electronic states", "method": {"name": "r²SCAN+rVV10, with Löwdin's projections of the states", "program": "our DFT code", "known_error": "In our tests on 61 crystals, our DFT code and VASP agreed within 0.05 eV on a centre and 1 point on a share nine times in ten, but another choice of orbitals often changes a share by 10 to 60% of itself, and typically moves a centre by 0.1 eV, or by 0.3 for an early metal's d and 0.7 for a metal's p."}, "notes": ["Our DFT code projects the states on free atoms' orbitals, made orthogonal by Löwdin's method, and our own script averages over energy, so counts and shares are approximate.", "A shell's centre is the mean energy of the middle 80% of its filled states, over all its element's atoms, and its marks are the means around their 10% and 90% points. Its count includes its share of the bonds, so a formally empty shell has one too.", "Energies are from the Fermi level, and states are counted down to −17 eV. A shell may have gaps between its marks, so its centre is a mean and needn't be a level. Weight in a distant band can pull a mark far out, and the centre too.", "Densities of states are of both spins, and are converged to about 5%, except beside narrow peaks and in dips. Those at the Fermi level are averaged over about 0.1 eV, so beside a steep edge they take in its tail.", "The rest of the states lies in shells that aren't named, such as most elements' outer s, or in no orbital, as between the atoms.", "These states are calculated without spin–orbit coupling, which would split Se 4p and Sn 5p."], "structure": {"cell": {"a": 3.988, "b": 22.646, "c": 5.509}, "sites": [["Sn", "4a", 0, 0.097, 0], ["Sn", "4a", 0, 0.3052, 0.0019], ["Se", "4a", 0, 0.2956, 0.502], ["Se", "4a", 0, 0.4878, 0.4974], ["S", "4a", 0, 0.1145, 0.5023]], "relaxed_in": "r²SCAN+rVV10", "starting_structure": "a calculated one from the Alexandria database"}, "values": {"filled_shells": {"Sn 5s": {"electrons_per_atom": 1.7, "centre_eV": -6.28, "lower_mark_eV": -10.4, "upper_mark_eV": -0.6}, "Sn 5p": {"electrons_per_atom": 1.9, "centre_eV": null, "lower_mark_eV": null, "upper_mark_eV": -1.5}, "Se 4p": {"electrons_per_atom": 4.3, "centre_eV": -3.26, "lower_mark_eV": -6.5, "upper_mark_eV": -1.0}, "S 3p": {"electrons_per_atom": 4.5, "centre_eV": -3.42, "lower_mark_eV": -6.6, "upper_mark_eV": -1.2}}, "states_at_the_fermi_level_per_eV_per_atom": 0.46, "mean_states_per_eV_per_atom_in_ranges_from_the_fermi_level": {"−1.5 to 0 eV": 0.38, "−0.3 to 0 eV": 0.56, "0 to 0.3 eV": 0.42, "0 to 1.5 eV": 0.21}, "shares_at_the_fermi_level_percent": {"Se 4p": 38, "Sn 5s": 26, "S 3p": 18, "Sn 5p": 13, "the rest": 5}, "states_at_the_fermi_level_per_eV_per_atom_of_its_element": {"Sn 5s": 0.3, "Sn 5p": 0.15, "Se 4p": 0.44, "S 3p": 0.42}}, "ground_state": {"method": "r²SCAN+rVV10", "program": "our DFT code", "energy_above_hull_meV_per_atom": 124, "magnetic_order": "none"}, "notes_on_the_results": {"notes": ["Part of Sn 5p lies far down, among the s bands, which pull its lower mark down to −13.6 eV, and can pull its centre too, which comes out at −5.04 eV, so neither is given as a value.", "Within 1.5 eV of the Fermi level the density of states, per eV and atom and averaged over about 0.1 eV, is highest (0.59) at −0.15 eV. It stays above half of that from −0.97 to +0.33 eV. Within 1.5 eV of the Fermi level it is lowest (0.079) at +1.35 eV.", "The remaining notes are on the crystal's structure and ground state.", "The crystal's structure is within 0.1 Å of space group Cmcm."]}, "run_times": {"this_property": ["Our DFT code, r²SCAN+rVV10 single point with density of states (10 atoms, 567 k-points, 3,468-point k-mesh for the density of states): 2.6 min on 16 vCPUs (Intel Xeon)."]}}